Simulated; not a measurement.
{"formula": "Bi2Pt2O7", "space_group": "Fd-3m", "property": "point defect", "of": {"defect": "Zr on Bi's site"}, "method": {"name": "HSE06 supercell at one k-point, with the atoms held where r²SCAN left them after a search in PBEsol, and corrected for its size", "program": "VASP 6.6.1, with our DFT code for the band gap and the permittivities, and pydefect 0.10.1 for the correction"}, "notes": ["Charges from +1 to −1 were calculated, in a supercell of 88 atoms whose images lie 10.4 Å apart. There, at one mean-value k-point, away from Γ, VASP relaxed eleven defect structures with PBEsol, and then, with r²SCAN, the best at each charge that the defect held. A relaxation stops, often at its first step in the second functional, once it is predicted to gain under 4 meV more in the first or 8 meV in the second, and that gain is counted. One that runs out of steps may have up to 50 meV left. The size correction (after Kumagai and Oba) uses a static permittivity of 34.", "Only the nearest neighbours are listed, so longer bonds may be left out.", "The remaining notes are on the crystal's structure and ground state.", "The ground state's two gaps alone don't show whether spin–orbit coupling has inverted the bands.", "With spin–orbit coupling a gap in r²SCAN is usually too narrow, unless the bands are inverted, so it needn't be nearer the real one than the gap without."], "caution": "Some of these results are doubtful; see the notes after them.", "values": {"host_band_gap_eV": 2.09, "stable_charges": [1, 0], "further_charges_may_be_stable": true, "transition_levels": [{"charges": "+1/0", "above_valence_band_eV": 1.7, "below_conduction_band_eV": 0.39}]}, "structure": {"origin_choice": 2, "cell": {"a": 10.423}, "sites": [["Bi", "16c", 0, 0, 0], ["Pt", "16d", 0.5, 0.5, 0.5], ["O", "8a", 0.125, 0.125, 0.125], ["O", "48f", 0.4183, 0.125, 0.125]], "relaxed_in": "r²SCAN", "starting_structure": "a calculated one from the Materials Project"}, "ground_state": {"method": "r²SCAN", "program": "our DFT code", "energy_above_hull_meV_per_atom": 11, "magnetic_order": "none"}, "notes_on_the_results": {"notes": ["VASP then ran HSE06 on two of the defect's structures and on the perfect cell, with the atoms held. Those are the states that were stable in r²SCAN or might become so, with any other spin that lay lowest in PBEsol but that neither of the two could hold, and the hybrid hasn't tested any other charge. The valence-band top is the perfect cell's highest level, moved by r²SCAN's step from its k-point to the true top, and the gap of 2.1 eV is HSE06's by our DFT code. These values leave out spin–orbit coupling, which narrows the ground state's gap by 0.25 eV.", "As the Fermi level rises through the gap, the defect's charge goes from +1 to 0. (+1/0) lies 1.70 eV above the valence-band top and 0.39 eV below the conduction-band bottom. No negative state was found to be stable in the gap (but no starting structure put a second electron into the first one's distortion).", "Counting from the valence-band top, the study from r²SCAN's energies, in the same gap, has (+1/0) at 1.78 eV. That study's energy at a charge of 0 isn't plain r²SCAN's, whose self-interaction tends to spread a carrier. The trapped electron's energy is taken from its orbital, as calculated in the same structure without that carrier. Not all of that study's levels are settled.", "At a charge of +1, it has 8 O at 2.00 to 2.69 Å, where Bi had 8 O at 2.26 to 2.54 Å. At a charge of 0, with one unpaired electron and 57% of the atoms' spin on one Pt, it has 8 O at 2.01 to 2.69 Å, where Bi had 8 O at 2.26 to 2.54 Å.", "With self-interaction taken out, the study in r²SCAN traps an electron 0.31 eV from the conduction-band bottom, at a charge of 0. Methods can differ by half an eV or more on such a carrier, even on one structure.", "Where Zr has a partly filled d or f shell, its levels are less sure, since its structures and spins come from semilocal functionals, and a hybrid too can misplace such a shell. At a charge of −1 the extra electrons spread widely from each of the search's usual starting structures that settled in PBEsol, whose conduction band lies too low. So four distorted starting structures were relaxed again at a k-point where that band lies 0.08 eV higher. None gave a settled structure with those electrons localised in the gap. A DX centre isn't ruled out.", "The remaining notes are on the crystal's structure and ground state.", "In our tests on compounds of Rh, Ir, Pd, Pt or Au with oxygen or a halogen, so narrow a gap in r²SCAN was typically 45 to 65% narrower than HSE06's, which may itself be too wide."], "on_the_method": {"known_error": "Twenty donors' levels were 0.13 eV from measured ones on average, but the eight deeper than 0.1 eV were 0.3 off and the worst 1.2."}}, "run_times": {"this_property": ["Our DFT code, HSE06 single point (22 atoms, 4×4×4 k-mesh): 23 s on 16 vCPUs (AMD EPYC).", "Our DFT code, r²SCAN single point with band energies (22 atoms, 4×4×4 k-mesh, bands at 4 k-points): 14 s on 4 vCPUs (Intel Xeon).", "Our DFT code, r²SCAN DFPT Γ-point phonons, permittivity and Born charges with their ground state (22 atoms, 5×5×5 k-mesh, further k-points of its own for the field's response): 86 s on 16 vCPUs (AMD EPYC).", "Our DFT code, r²SCAN DFPT Γ-point phonons with their ground state (22 atoms, 7×7×7 k-mesh): 2.9 min on 16 vCPUs (AMD EPYC).", "pydefect, finite-size charge corrections, 15 runs: 2 to 3 s each on 4 vCPUs (AMD EPYC), summing to 38 s.", "Its runs, timed or not, include those on the perfect crystal, and the semilocal search for the defect's structures."]}}